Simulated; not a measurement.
{"fragment": "cyclo[CH2CH2CH2CH2CHCH]", "formula": "C6H10", "face": "γ-TiAl(110)", "about": "Part of a network of reactions for the thermal atomic layer deposition of TiAl on itself. The slab was cut from the crystal at rev-vdW-DF2's lattice (a = 2.808, c = 4.064 Å), and is 8.4 Å thick, with its lowest 57% of atoms held and Al outermost. Its indices are those of the usual four-atom cell, whose a is √2 times that one. In rev-vdW-DF2 it had the lowest surface energy, by only 1 to 3%, of 8 endings of 5 low-index faces that aren't polar, each in its smallest cell, at chemical potentials midway between those of the film's equilibria with its two neighbouring solids. In rev-vdW-DF2's tests of this slab with Cl, CO and an adatom, a finer k-mesh than the energies' moved an energy of adsorption by up to 0.02 eV (1.3%), a wider cell (where the site was the same) by 0.02 eV (1.4%), and more held layers by 0.09 eV (6.0%), where the percentages are of those energies' mean size. The film is taken to be this form of the crystal, though it may grow in another, or be amorphous. The clean slab has no moment in rev-vdW-DF2, but r²SCAN+rVV10 has a magnetic state that is 5 meV an atom lower, which isn't used.", "method": "Plane-wave PAW DFT. rev-vdW-DF2 made the structures and vibrations, from starts that learned potentials proposed, and r²SCAN+rVV10, optB88-vdW and RPBE are single points on those structures. optB88-vdW is close kin to rev-vdW-DF2, so their agreement shows little, and RPBE has no dispersion, so it binds large fragments too weakly. A star marks what is adsorbed. Each fragment is alone in its cell on a clean face, where a film that grows is crowded and rough. Energies are electronic, with no zero-point energy unless they say so. The slab is Al48Ti36, with its lowest 48 atoms held, in a cell of 1.37 nm² by 27.5 Å, with a dipole correction. Its k-mesh is 2×2 shifted for structures and 3×3 for energies, which are extrapolated from a Gaussian smearing of 0.2 eV. Each energy had a search for lower electronic states. rev-vdW-DF2's also tested for a magnet, and the other methods have spin only where it found one. Free molecules and solids were relaxed in rev-vdW-DF2 too, in cells and meshes of their own, and each method has one cutoff for them and the slab. Atoms count as bonded within 1.22 times the sum of their covalent radii plus 0.1 Å, and hollows of different stacking aren't told apart. Wavenumbers are with the slab held still, so by the reduced mass the stretch of a bond to one of its atoms is too low, by up to about half where that atom is much the lighter.", "search": "The learned potential PET-MAD relaxed 112 starts, which were made by docking it at random sites. It then tried 96 changes to the lowest. Another learned potential relaxed 144 more starts. DFT relaxed 5 of the proposed structures.", "known_errors": ["Against 9 binding energies of H, O and small molecules on Ru, Rh and Ir, derived from measurements, the mean absolute error was 0.33 eV (29% of the mean size) in rev-vdW-DF2, 0.49 (43%) in r²SCAN+rVV10, 0.33 (29%) in optB88-vdW and 0.29 (25%) in RPBE. In rev-vdW-DF2, all of them were too strong. RPBE's error is mostly that of NH₃ and two alkanes, which it binds too weakly or not at all. In rev-vdW-DF2, 7 differences between them of over 0.2 eV (0.61 on average) were 25% off, and 100% had the right sign. So rev-vdW-DF2 missed our pass mark (0.2 eV and 25%, with differences under 50% off and 85% right in sign). Trends between faces are barely tested. No measured case had a halogen, a precursor or a large ligand, or was on Mo or a compound.", "A random 75 early fragments were searched again, about three times as hard and from another seed. In rev-vdW-DF2 that found a state over 0.1 eV lower (3% of a mean formation energy) in 6 of them, by at most 0.8 eV. The larger ones among them had had about 50 to 65 starts on PET-MAD, where later ones have 112."], "adsorption_energy_eV": {"reaction": "cyclo[CH2CH2CH2CH2CHCH](g) → cyclo[CH2CH2CH2CH2CHCH]*", "rev-vdW-DF2": -0.58, "r²SCAN+rVV10": -0.59, "optB88-vdW": -0.64, "RPBE": 0.13, "range": "0.77 eV, 159% of their mean size (0.06 eV without RPBE)", "signs": "differ, but only by RPBE's"}, "formation_energy_eV": {"reaction": "6 CH4(g) → cyclo[CH2CH2CH2CH2CHCH]* + 7 H2(g)", "rev-vdW-DF2": 4.65, "r²SCAN+rVV10": 5.32, "optB88-vdW": 4.57, "RPBE": 6.15, "range": "1.58 eV, 31% of their mean size (0.75 eV without RPBE)", "signs": "agree"}, "desorption": {"about": "Whole, by detailed balance with an ideal gas, assuming that every collision sticks with no barrier, on 15 sites a nm². It may react sooner. The adsorbate's atoms vibrate harmonically on a rigid slab, with imaginary modes and those under 50 cm⁻¹ raised to that, which understates the entropy of what is loosely bound.", "°C": [200, 300, 400], "rev-vdW-DF2_zero_point_change_on_adsorbing_eV": 0.01, "free_energy_of_adsorption_at_10_Pa_eV": {"rev-vdW-DF2": [0.61, 0.84, 1.07], "r²SCAN+rVV10": [0.59, 0.83, 1.06], "optB88-vdW": [0.54, 0.78, 1.01]}, "log10_rate_constant_per_s": {"rev-vdW-DF2": [10.4, 11.3, 11.9], "r²SCAN+rVV10": [10.2, 11.2, 11.8], "optB88-vdW": [9.7, 10.7, 11.4], "range": [0.7, 0.6, 0.5]}, "unbound_at_this_structure_or_too_weakly_bound_for_a_rate_in": ["RPBE"]}, "in_rev-vdW-DF2": {"bonded": "no bond to the slab", "bonds_to_the_slab_Å": "none, and the nearest contact is 2.61 Å", "own_bonds_Å": {"C1–C3": 1.35, "C3–C5": 1.5, "C5–C8": 1.53, "C8–C11": 1.53, "C1–C14": 1.5, "C11–C14": 1.53}, "bader_charge_e": -0.08, "bader_charges_e": {"C1": -0.12, "C3": -0.1, "C5": 0.03, "C8": 0.05, "C11": 0.05, "C14": 0.04}, "work_function_eV": {"clean": 4.29, "with_it": 3.84}, "largest_move_of_a_slab_atom_Å": 0.09, "wavenumbers_cm-1": "34 46 50 59 89 100 200 269 371 440 489 641 714 787 812 865 892 894 953 984 1028 1051 1054 1114 1128 1206 1224 1247 1308 1313 1320 1337 1382 1403 1410 1424 1441 1610 2848 2869 2895 2917 2924 2950 2970 2975 3029 3045", "poses_and_their_eV_above_it_on_the_structures_mesh": [["no bond to the slab", 0.0], ["no bond to the slab", 0.03]], "structure_Å": "C1 0.00 0.00 2.83; H2 -0.52 0.92 2.54; C3 1.35 -0.02 2.84; H4 1.90 0.87 2.52; C5 2.15 -1.20 3.31; H6 2.56 -1.74 2.44; H7 3.03 -0.84 3.87; C8 1.31 -2.15 4.18; H9 1.86 -3.09 4.35; H10 1.14 -1.69 5.17; C11 -0.04 -2.43 3.52; H12 0.14 -2.92 2.53; H13 -0.62 -3.16 4.10; C14 -0.85 -1.15 3.30; H15 -1.65 -1.33 2.56; H16 -1.35 -0.85 4.23"}, "run_times": ["a search for a fragment's poses with the learned potential PET-MAD (100 atoms): 1,567 s on 16 vCPUs (Intel Xeon).", "relaxations with a learned potential, and not DFT (100 atoms): 24 s on one shared H100.", "rev-vdW-DF2 relaxation of a slab, 6 runs (84 to 100 atoms): 24 to 1,295 s each on 16 vCPUs (AMD EPYC, Intel Xeon).", "rev-vdW-DF2 single point on a slab, with a search for lower electronic states, 3 runs (84 to 100 atoms): 22 to 605 s each on 16 vCPUs (AMD EPYC, Intel Xeon).", "r²SCAN+rVV10 single point on a slab, with a search for lower electronic states, 2 runs (84 to 100 atoms): 122 to 350 s each on 16 vCPUs (AMD EPYC, Intel Xeon).", "optB88-vdW single point on a slab, with a search for lower electronic states, 2 runs (84 to 100 atoms): 37 to 67 s each on 16 vCPUs (AMD EPYC).", "RPBE single point on a slab, with a search for lower electronic states, 2 runs (84 to 100 atoms): 27 to 58 s each on 16 vCPUs (AMD EPYC, Intel Xeon).", "rev-vdW-DF2 force constants of an adsorbate by finite differences in the DFT code, 3 runs (100 atoms): 488 to 1,706 s each on 16 vCPUs (AMD EPYC, Intel Xeon)."]}